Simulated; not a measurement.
{"formula": "MgGeO3", "space_group": "R-3", "property": "point defect", "of": {"defect": "Ge on Mg's site"}, "method": {"name": "DD-RSH-CAM supercell at one k-point, with the atoms held where r²SCAN left them after a search in PBEsol, and corrected for its size", "program": "VASP 6.6.1, with our DFT code for the band gap and the permittivities, and pydefect 0.10.1 for the correction", "known_error": "This sort of defect wasn't checked systematically, but donors' levels deeper than 0.1 eV were 0.4 eV from measured ones on average, and anion vacancies' 0.2 eV."}, "notes": ["Charges from +2 to 0 were calculated, in a supercell of 80 atoms whose images lie 9.9 Å apart. There, at one mean-value k-point, away from Γ, VASP relaxed eleven defect structures with PBEsol, and then, with r²SCAN, the best at each charge that the defect held. A relaxation stops, often at its first step in the second functional, once it is predicted to gain under 4 meV more in the first or 8 meV in the second, and that gain is counted. One that runs out of steps may have up to 50 meV left. The size correction (after Kumagai and Oba) uses a static permittivity of 10.2.", "Only the nearest neighbours are listed, so longer bonds may be left out.", "In our tests on nine oxides of Zn, Cd or main-group metals, DD-RSH-CAM's gap was always wider than the measured one, by 0.7 eV on average. So this gap may be too wide, and levels may lie nearer one edge or both than is given.", "The remaining notes are on the crystal's structure and ground state.", "The measured crystal that matches it was made under high pressure, and may be only metastable at normal pressure.", "A real form can lie above another if it is made at high pressure or temperature. DFT can also misrank two forms, as r²SCAN puts rutile above anatase, and hcp Co above bcc.", "The gap in r²SCAN is typically 20 to 30% too narrow, by our tests."], "caution": "Some of these results are doubtful; see the notes after them.", "values": {"host_band_gap_eV": 7.68, "stable_charges": [2, 0], "further_charges_may_be_stable": true, "transition_levels": [{"charges": "+2/0", "above_valence_band_eV": 5.28, "below_conduction_band_eV": 2.4}]}, "structure": {"cell": {"a": 4.943, "c": 13.749}, "sites": [["Mg", "6c", 0, 0, 0.1415], ["Ge", "6c", 0, 0, 0.3463], ["O", "18f", 0.0175, 0.3759, 0.9227]], "relaxed_in": "r²SCAN", "starting_structure": "a measured one from the Crystallography Open Database"}, "ground_state": {"method": "r²SCAN", "program": "our DFT code", "energy_above_hull_meV_per_atom": 9, "magnetic_order": "none"}, "notes_on_the_results": {"notes": ["VASP then ran DD-RSH-CAM on three of the defect's structures and on the perfect cell, with the atoms held. Those are the states that were stable in r²SCAN or might become so, and the hybrid hasn't tested any other charge. The valence-band top is the perfect cell's highest level, moved by r²SCAN's step from its k-point to the true top, and the gap of 7.7 eV is DD-RSH-CAM's by our DFT code. DD-RSH-CAM's share of exact exchange falls from 100% at short range to 30% at long range, which is the inverse of the crystal's electronic permittivity, and is half way between at 0.3 Å.", "As the Fermi level rises through the gap, the defect's charge goes from +2 to 0. (+2/0) lies 5.28 eV above the valence-band top and 2.40 eV below the conduction-band bottom. It takes more than one electron at once (negative U), and there the charge +1 lies 0.41 eV higher. No negative state was found to be stable in the gap.", "Counting from the valence-band top, the study from r²SCAN's energies, in HSE06's gap of 5.9 eV, has (+2/0) at 4.13 eV. That puts (+2/0) 1.81 eV below HSE06's conduction-band bottom.", "At a charge of +2, it has 6 O at 1.88 to 2.03 Å, where Mg had 6 O at 2.02 to 2.18 Å. At a charge of 0, it has 6 O at 2.11 to 2.34 Å, where Mg had 6 O at 2.02 to 2.18 Å.", "At a charge of +2, DD-RSH-CAM leaves a force of 0.9 eV/Å, net of any in the perfect cell, on an atom, so that state might gain up to some tenths of an eV by relaxing.", "No run was made at a negative charge, since the search stops where PBEsol shows no level of the defect's own for more electrons, so such a state isn't ruled out.", "The remaining notes are on the crystal's structure and ground state.", "The crystal lies 9 meV per atom above another structure of this formula, a measured one (COD 9000963) in space group C2/c."]}, "run_times": {"this_property": ["Our DFT code, r²SCAN DFPT permittivity and Born charges with their ground state (10 atoms, 100 k-points, further k-points of its own for the field's response): 8 s on 16 vCPUs (AMD EPYC).", "Our DFT code, RPA@r²SCAN dielectric matrix at one q-point with its ground state (10 atoms, 9 k-points, 870 empty bands, 150 eV screening cutoff): 17 s on 4 vCPUs (AMD EPYC).", "Our DFT code, DD-RSH-CAM single point (10 atoms, 4×4×4 k-mesh): 16 s on 16 vCPUs (AMD EPYC).", "Our DFT code, DD-RSH-CAM's screened stand-in single point with band energies (10 atoms, 4×4×4 k-mesh, bands at 2 k-points): 27 s on 16 vCPUs (AMD EPYC).", "Our DFT code, r²SCAN single point (10 atoms, 100 k-points): 6 s on 4 vCPUs (AMD EPYC).", "Our DFT code, HSE06 single point with band energies (10 atoms, 4×4×4 k-mesh, bands at 2 k-points): 13 s on 16 vCPUs (AMD EPYC).", "Our DFT code, r²SCAN single point with band energies (10 atoms, 6×6×6 k-mesh, bands at 4 k-points): 7 s on 4 vCPUs (AMD EPYC).", "Our DFT code, r²SCAN DFPT Γ-point phonons, permittivity and Born charges with their ground state (10 atoms, 100 k-points, further k-points of its own for the field's response): 8 s on 16 vCPUs (AMD EPYC).", "pydefect, finite-size charge corrections, 10 runs: 2 to 3 s each on 4 vCPUs, summing to 26 s.", "Its runs, timed or not, include those on the perfect crystal, and the semilocal search for the defect's structures."]}}